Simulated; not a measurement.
{"formula": "CsDyCdSe3", "space_group": "Cmcm", "property": "the gap in a hybrid made for molecules, with unscreened exchange at long range", "method": {"name": "a long-range corrected hybrid, starting from the crystal as relaxed in r²SCAN+rVV10", "program": "dft", "settings": {"hybrid": "LC-wPBE"}, "run_in": "LC-ωPBE", "as_run": ["The DFT code calculated the crystal as relaxed in r²SCAN+rVV10, with no atom moved, in LC-ωPBE, which has no exact exchange at short range and 100% at long range, on PBE."], "in_general": "CAM-B3LYP (Yanai et al., 2004) and LC-ωPBE (Vydrov and Scuseria, 2006) lack a crystal's screening. Spin–orbit coupling and zero-point motion are left out. Allowing for those, in our tests CAM-B3LYP's gaps were 1 to 3 eV too wide in semiconductors and main-group oxides, and LC-ωPBE's 4 to 5, reaching 5 and 7 with partly filled d shells. CAM-B3LYP was within about 1 eV in alkali halides and alkaline-earth fluorides. The DFT code gives the levels and the moments. Our own scripts find the band edges, taking levels between the k-mesh's points from a like hybrid of shorter range.", "caveats": ["The 4f electrons of Dy are held in the core, so these bands lack their levels, some of which may really lie inside a gap.", "Our PAW files hold the 4f electrons of Dy in the core, as those of a trivalent ion, so its 4f moments and levels are left out unless a method treats that shell by name."]}, "notes": ["The DFT code calculated the crystal as relaxed in r²SCAN+rVV10, with no atom moved, in LC-ωPBE, which has no exact exchange at short range and 100% at long range, on PBE.", "The 4f electrons of Dy are held in the core, so these bands lack their levels, some of which may really lie inside a gap."], "values": {"band_gap_by_LC-ωPBE_in_eV": 7.75}, "structure": {"cell": {"a": 4.239, "b": 15.825, "c": 11.058}, "sites": [["Cs", "4c", 0, 0.257, 0.25], ["Dy", "4a", 0, 0, 0], ["Cd", "4c", 0, 0.543, 0.25], ["Se", "4c", 0, 0.9407, 0.25], ["Se", "8f", 0, 0.3792, 0.5439]], "relaxed_in": "r²SCAN+rVV10", "starting_structure": "a measured one from the Crystallography Open Database"}, "notes_on_the_results": {"notes": ["Band gap (LC-ωPBE): 7.75 eV, direct, at Γ. r²SCAN+rVV10's own gap is 2.63 eV, from Γ to the zone-boundary point k = (0, 1, 0), and its least direct gap is 2.66 eV. Here k is in the reciprocal axes of the conventional cell."]}, "run_times": {"this_calculation": ["LC-ωPBE single point (12 atoms, 24 k-points): 1.9 min on 16 vCPUs (Intel Xeon).", "The DFT code, double-range-separated hybrid single point with band energies (12 atoms, 24 k-points, bands at 3 k-points): 3.7 min on 16 vCPUs (Intel Xeon).", "Together these used 90 vCPU-minutes."]}}